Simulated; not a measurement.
{"formula": "YCm3(PO4)4", "space_group": "Cm", "property": "relaxed structure and formation energy", "method": {"name": "r²SCAN", "program": "dft", "known_error": "On compounds of Pa to Cm in our tests, with or without rVV10, it missed over 50 measured formation enthalpies by 0.07 to 0.08 eV per atom and 147 volumes by 2.2% on average."}, "notes": ["DFT took every step of the relaxation. No distortion of lower symmetry was looked for, except any that an order of spins or orbitals brings, so the crystal may be unstable against one.", "The values with spin–orbit coupling rest on a further run, with no atom moved and the spins started along c. All the others leave it out. With Pa to Cm we haven't tested the coupling's effect on the formation energy against measurement, and it can differ much between functionals and between programs.", "The hull is built from a list of measured and predicted phases of these elements, in the same method. Most of those were relaxed by a learned potential and then loosely by DFT, which in a few left the potential's cell as it was.", "In our tests the cohesive energies of 22 transition metals missed by 0.4 eV per atom on average, and a compound carries its elements' errors in proportion.", "In our tests the cohesive energies of Th to Cm missed by up to 1 eV per atom.", "The density takes Cm's mass number as 247.", "A label such as Cm1 counts that element's sites, in the structure's order.", "Our list of phases has no other structure of this formula, so none was compared.", "Nearly all the compounds of Cm from which the hull is built are copies of like elements' compounds, so a missing competing phase is likelier than usual.", "Curium has no stable isotope, so this crystal is radioactive.", "The gap in r²SCAN is typically 20 to 30% too narrow, by our tests.", "With spin–orbit coupling a gap in r²SCAN is usually too narrow, so it needn't be nearer the real one than the gap without.", "r²SCAN can choose the wrong magnetic order, or give one to a crystal that really has none."], "caution": "Some of these results are doubtful; see the notes after them.", "structure": {"cell": {"a": 9.352, "b": 7.038, "c": 9.352, "beta": 97.6}, "sites": [["Y", "2a", 0, 0, 0.0004], ["Cm", "2a", 0.1256, 0, 0.6262], ["Cm", "2a", 0.5001, 0, 0.4998], ["Cm", "2a", 0.6244, 0, 0.1237], ["P", "2a", 0.2465, 0, 0.2473], ["P", "2a", 0.3735, 0, 0.8778], ["P", "2a", 0.7535, 0, 0.7527], ["P", "2a", 0.8764, 0, 0.3721], ["O", "2a", 0.2098, 0, 0.8878], ["O", "2a", 0.2384, 0, 0.411], ["O", "2a", 0.3835, 0, 0.7142], ["O", "2a", 0.4099, 0, 0.2387], ["O", "2a", 0.713, 0, 0.3821], ["O", "2a", 0.7464, 0, 0.9165], ["O", "2a", 0.8864, 0, 0.2087], ["O", "2a", 0.9176, 0, 0.7463], ["O", "4b", 0.1677, 0.1706, 0.1689], ["O", "4b", 0.1763, 0.3281, 0.675], ["O", "4b", 0.4508, 0.1743, 0.9532], ["O", "4b", 0.4525, 0.3274, 0.4503]], "relaxed_in": "r²SCAN", "before_relaxation": {"source": "a guess, made by putting other elements into another crystal's structure, with its cell estimated from like compounds, by learned potentials and a fit to DFT's volumes", "space_group": "Cm", "cell": {"a": 9.283, "b": 7.001, "c": 9.282, "beta": 97.9}, "sites": [["Y", "2a", 0, 0, 0], ["Cm", "2a", 0.1256, 0, 0.6254], ["Cm", "2a", 0.5003, 0, 0.4998], ["Cm", "2a", 0.6247, 0, 0.1244], ["P", "2a", 0.2485, 0, 0.2491], ["P", "2a", 0.3745, 0, 0.876], ["P", "2a", 0.7518, 0, 0.751], ["P", "2a", 0.8758, 0, 0.3737], ["O", "2a", 0.2093, 0, 0.8849], ["O", "2a", 0.2408, 0, 0.4144], ["O", "2a", 0.3835, 0, 0.711], ["O", "2a", 0.4134, 0, 0.2405], ["O", "2a", 0.7106, 0, 0.3826], ["O", "2a", 0.7443, 0, 0.9163], ["O", "2a", 0.8842, 0, 0.2084], ["O", "2a", 0.9173, 0, 0.7436], ["O", "4b", 0.1689, 0.1727, 0.1703], ["O", "4b", 0.1733, 0.3266, 0.6723], ["O", "4b", 0.453, 0.1743, 0.9538], ["O", "4b", 0.4538, 0.3264, 0.4524]]}}, "values": {"formation_energy_eV_per_atom": -3.182, "energy_above_hull_meV_per_atom": 11, "cohesive_energy_eV_per_atom": 6.28, "band_gap_eV": 4.59, "density_g_per_cm3": 6.59, "volume_Å3_per_atom": 12.71, "magnetic_order": "ferrimagnetic", "kind_of_order_is_decided_in_this_method": false, "net_moment_μB_per_formula_unit": 7.0, "formation_energy_with_spin_orbit_eV_per_atom": -3.17, "band_gap_with_spin_orbit_eV": 3.68, "dimensions_of_bonding": 3, "is_polar": true, "nearest_neighbours_Å": {"P–O": 1.54, "Y–O": 2.34, "Cm–O": 2.37}, "neighbours": {"Y": "8 O at 2.34 to 2.40 Å [distorted YO₈ triangular dodecahedron]", "Cm1, Cm2 and Cm3": "8 O at 2.37 to 2.48 Å", "P1, P2, P3 and P4": "4 O at 1.54 to 1.55 Å", "O1, O6, O7, O8, O9 and O11": "1 P at 1.54 to 1.55 Å, 1 Y at 2.34 to 2.40 Å and 1 Cm at 2.37 to 2.47 Å", "O2, O3, O4, O5, O10 and O12": "1 P at 1.54 to 1.55 Å and 2 Cm at 2.38 to 2.48 Å"}, "shortest_distances_of_other_pairs_Å": {"Y–Cm": 3.84, "Cm–Cm": 3.84}, "lowest_mixture_of_other_formulas": [{"formula": "CmPO4", "space_group": "P2_1/c", "share_of_atoms": 0.75, "formation_energy_eV_per_atom": -3.157, "structure_is_by_analogy": true}, {"formula": "YPO4", "space_group": "I4_1/amd", "share_of_atoms": 0.25, "formation_energy_eV_per_atom": -3.301, "structure_is_from": "the Materials Project"}], "energy_above_that_mixture_meV_per_atom": 11}, "notes_on_the_results": {"notes": ["Through its 8 O, Y shares edges with 4 Cm and 2 P, and corners with 4 P. Through its 8 O, Cm1 shares edges with 1 Y, 3 Cm and 2 P, and corners with 4 P. Through its 8 O, Cm2 shares edges with 4 Cm and 2 P, and corners with 4 P. Through its 8 O, Cm3 shares edges with 3 Y, 1 Cm and 2 P, and corners with 4 P. Through their 4 O, P1 and P3 each share edges with 1 Y and 1 Cm, and corners with 4 Cm. Through its 4 O, P2 shares edges with 2 Cm, and corners with 3 Y and 1 Cm. Through its 4 O, P4 shares edges with 2 Cm, and corners with 1 Y and 3 Cm.", "The formation energy is relative to hcp Y (ferromagnetic in r²SCAN, unlike the real metal; the moments lower that metal by about 40 meV per Y atom), antiferromagnetic distorted double hcp Cm, black P (measured enthalpies usually start from red P or else from white P, which lies higher) and O₂ molecules.", "The relaxed crystal is itself among the listed phases, one built by analogy with a form of Gd₃TbP₄O₁₆.", "The magnetic order is undecided, since the lowest states are too close to rank with confidence.", "Whether the band gap is direct is left open, since the calculated cell is nearly 2 copies of a smaller one, whose bands it folds together."]}, "run_times": {"relaxation_and_ground_state": ["r²SCAN single point, 5 runs (24 atoms, 32 k-points, spin-polarised): from 60 s (light settings) to 2.0 min on 4 vCPUs (Intel Xeon), summing to 6.7 min.", "r²SCAN single point, 23 runs (spin-polarised): from 24 s (48 atoms, 16 k-points, light settings) to 2.3 min (48 atoms, 64 k-points) on 16 vCPUs, summing to 19 min.", "r²SCAN relaxation (24 atoms, 32 k-points, spin-polarised, 7 steps): 2.7 min on 16 vCPUs (Intel Xeon).", "r²SCAN single point with band energies, 3 runs (24 atoms, spin-polarised): from 33 s (24 k-points, bands at 16 k-points) to 2.6 min (128 k-points, bands at 76 k-points) on 16 vCPUs (Intel Xeon), summing to 5.6 min.", "r²SCAN+SOC single point with band energies, 2 runs (24 atoms, 24 k-points): 4.4 min (bands at 16 k-points) and 42 min (with a search for the band edges over many further k-points) on 16 vCPUs (Intel Xeon).", "Together these used 20 vCPU-hours."]}}